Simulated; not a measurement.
{"formula": "C4H6PtS6", "space_group": "P2_1/c", "property": "refractive index and optical absorption", "method": {"name": "r²SCAN+rVV10 by independent particles, moved to HSE06's gap, without excitons, local fields, phonons or spin–orbit coupling", "program": "dft", "known_error": "In our tests on three crystals of molecules or rare-gas atoms the refractive index was 6 to 9% too high, partly because their relaxed cells are denser than the measured ones."}, "notes": ["If p, d or f levels of Pt form a band edge, spin–orbit coupling mixes them, which can brighten a weak or forbidden transition, though not one that parity forbids, and can shrink the spread between polarisations.", "The onsets rest on HSE06's gap, which is too narrow in such crystals, and leave out excitons, which lower a real edge and so take back much of that error, or reverse it. In our two tests, that gap lay 0.3 and 0.4 eV above the measured edge of absorption.", "Coordinates of k are in the reciprocal axes of the conventional cell."], "caution": "The crystal's structure or ground state is in some doubt; see the notes after the results.", "values": {"refractive_index_at_long_wavelengths": 2.26, "electronic_permittivity": 5.13, "refractive_index_at_589_nm": 2.53, "refractive_index_at_589_nm_by_polarisation": {"at 18° from c": 1.99, "at 41° from a": 2.64, "along b": 2.91}, "birefringence_at_long_wavelengths": 0.604, "birefringence_at_589_nm": 0.922, "abbe_number": null, "onset_of_direct_absorption_at_1_per_μm_eV": 1.93, "onset_above_band_gap_eV": 0.05, "onset_of_direct_absorption_at_10_per_μm_eV": 2.86, "direct_absorption_at_589_nm_per_μm": 8.4, "efficiency_of_an_ideal_solar_cell_0.5_μm_thick_by_direct_absorption_percent": 23.1}, "structure": {"cell": {"a": 5.83, "b": 6.16, "c": 14.9, "beta": 113.02}, "sites": [["Pt", "2a", 0, 0, 0], ["C", "4e", 0.1895, 0.0849, 0.7663], ["C", "4e", 0.4282, 0.0004, 0.8416], ["H", "4e", 0.0508, 0.1019, 0.7985], ["H", "4e", 0.1146, -0.0244, 0.7039], ["H", "4e", 0.2208, 0.2432, 0.7403], ["S", "4e", 0.2258, 0.1866, 0.5146], ["S", "4e", 0.3251, 0.6682, 0.6189], ["S", "4e", 0.4238, 0.7498, 0.384]], "relaxed_in": "r²SCAN+rVV10", "starting_structure": "a measured one from the Crystallography Open Database"}, "ground_state": {"method": "r²SCAN+rVV10", "program": "dft", "energy_above_hull_meV_per_atom": 102, "magnetic_order": "none"}, "notes_on_the_results": {"notes": ["Every transition is moved up by 0.69 eV, which makes the least direct gap 1.92 eV, as in HSE06. The band gap in HSE06 is 1.89 eV, and without phonons nothing is absorbed between the two.", "The transition across r²SCAN+rVV10's least direct gap, at a point near k = (0.5, 0.23, 0), is weak: its Kane energy 2|p|²/m is 0.14 eV, as a mean over polarisations. The first transition at that point whose mean Kane energy is 1 eV or more lies 1.69 eV higher.", "Some polarisation reaches 1 per μm at 1.92 eV, and at 2.07 eV all of them do, a spread of 0.14 eV. The first polarisation lies along b and the last at 38° from c, 90° apart.", "Up to 9 eV, the mean ε₂, smoothed by 0.1 eV, has 5 peaks, of which the lowest in energy and the most prominent are 1.5 at 2.1 eV, 1.7 at 2.9 eV, 5.9 at 3.8 eV and 5.5 at 5.3 eV.", "Light of 589 nm lies above the direct gap, so the index there is the real part of a complex one, which we haven't tested and which can change fast with the wavelength. The mean index doesn't rise from 656 nm to 486, where it is 2.55 and 2.44, so it has no Abbe number.", "Sunlight (AM1.5G) offers 17.3 mA/cm² above the band gap of 1.89 eV, of which a film 500 nm thick on a mirror, with no reflection at its front, absorbs 15.9. With only the radiative loss of a perfect absorber with that gap, a film's efficiency would be 23.1%.", "The remaining notes are on the crystal's structure and ground state.", "In our tests on crystals of molecules, so narrow a gap in r²SCAN+rVV10 was typically 25 to 40% narrower than HSE06's."]}, "run_times": {"this_property": ["HSE06 single point with band energies (34 atoms, 36 k-points, bands at 6 k-points): 30 s on 32 vCPUs (Intel Xeon).", "r²SCAN+rVV10 single point with independent-particle optics (34 atoms, 32 k-points, 16-point k-mesh for the optics, 190 bands, k·p interpolation between the k-points): 44 s on 16 vCPUs (Intel Xeon).", "r²SCAN+rVV10 single point with independent-particle optics (34 atoms, 32 k-points, 1 k-point for the optics, 54 empty bands): 31 s on 16 vCPUs (Intel Xeon).", "Together these used 36 vCPU-minutes."]}}